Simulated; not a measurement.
{"material": "phosphorene on MoSeTe", "family": "stacked monolayers of unlike semiconductors", "design": {"first": "MoSeTe", "second": "phosphorene"}, "what": "The band offsets of one monolayer on another. The barrier for an electron is the second sheet's conduction edge less the first's, and for a hole the first's valence edge less the second's. Where a sheet's two faces are of different elements, the one named last faces the other sheet. A polar sheet's free structure may be given either way up. No sheet's stability was tested. Structures are Cartesian, in Å.", "method": "Each free sheet is relaxed in r²SCAN+rVV10 within its structure type, after a rough relaxation in PBEsol. Its band edges against the vacuum are HSE06's, with r²SCAN's shift by spin–orbit coupling. A slightly strained common cell, relaxed in r²SCAN+rVV10, adds the dipole that joining makes. It stands for a twisted or incommensurate stack, on which the spacing and binding depend. The sheets' mixing of states and screening of each other are left out, as are excitons, and an alloy is one ordered cell. All is in VASP, without spin polarisation.", "check_against_measurements": {"summary": "No barrier for electrons was scored against a measurement in this family. Five between dichalcogenides of Mo, W or Pt were missed by 0.07 eV on average (Baranowski 2017, Li 2021, Catanzaro 2023, Zhao 2024, Zhang 2025). The one that was found for another sheet, from MoS₂ into BN, is converted from two measurements for holes that disagree (Xing 2020, Huberich 2026), and the calculation is 1.3 eV under their mean. The barrier for holes failed its check, mostly through doubtful measurements that it missed by up to 2.8 eV, as from WSe₂ into SnS₂ (Zribi 2019). It was 0.4 to 0.5 eV too small into BN from three dichalcogenides (Ulstrup 2019, Sushko 2020, Magorrian 2022), and 0.4 too large from MoSe₂ into PbI₂ (Xiao 2020). From WS₂ into GaS it is 0.97 eV, against 0.58 for stoichiometric GaS and 0.92 for a sulphur-poor film (Lu 2021). The least change below is a guess from those misses. No binding energy was checked.", "properties": {"barrier for electrons": {"bar": "unchecked", "least_change_taken_as_resolved": "0.6 eV"}}, "failed": {"barrier for holes": "an error in a change of 1.12 eV, against a bar of 0.35 and 1.07 for predicting no change, mostly through three doubtful measurements among nine"}}, "caution": "Some of these results are doubtful; see the notes after them.", "first": {"name": "MoSeTe", "formula": "MoTeSe", "structure_type": "trigonal prisms, like MoS₂", "edges_against_the_facing_vacuum_eV": {"r2SCAN": {"valence": -4.926, "conduction": -3.547}, "HSE06": {"valence": -5.104, "conduction": -3.388}, "HSE06_with_spin_orbit_shift": {"valence": -4.988, "conduction": -3.395}}, "edges_in_this_cell's_zone": ["K", "K"], "gap_eV": 1.592, "least_direct_gap_eV": 1.592, "vacuum_rise_from_far_to_facing_side_eV": -0.82, "before_relaxing": {"symbols": ["Se", "Mo", "Te"], "cell": [[3.3536, 0.0, 0.0], [-1.6768, 2.904303, 0.0], [0.0, 0.0, 17.613473]], "positions": [[-0.0, 1.936202, 7.0], [0.0, 0.0, 8.674731], [-0.0, 1.936202, 10.613473]]}, "relaxed": {"symbols": ["Se", "Mo", "Te"], "cell": [[3.423682, 0.0, 0.0], [-1.711841, 2.964995, 0.0], [0.0, 0.0, 17.458476]], "positions": [[-0.0, 1.976664, 7.0], [-0.0, 0.0, 8.606471], [-0.0, 1.976664, 10.458476]]}}, "second": {"name": "phosphorene", "formula": "P", "structure_type": "puckered, like black phosphorus", "edges_against_the_facing_vacuum_eV": {"r2SCAN": {"valence": -5.189, "conduction": -4.121}, "HSE06": {"valence": -5.442, "conduction": -3.887}, "HSE06_with_spin_orbit_shift": {"valence": -5.441, "conduction": -3.887}}, "edges_in_this_cell's_zone": ["0.09 Å⁻¹ from Γ", "Γ"], "gap_eV": 1.554, "least_direct_gap_eV": 1.555, "vacuum_rise_from_far_to_facing_side_eV": 0.0, "before_relaxing": {"symbols": ["P", "P", "P", "P"], "cell": [[3.2956, 0.0, 0.0], [0.0, 4.5368, 0.0], [0.0, 0.0, 16.0972]], "positions": [[0.0, 0.362944, 9.0972], [1.6478, 1.905456, 9.0972], [1.6478, 2.631344, 7.0], [0.0, -0.362944, 7.0]]}, "relaxed": {"symbols": ["P", "P", "P", "P"], "cell": [[3.280529, 0.0, 0.0], [0.0, 4.582374, 0.0], [0.0, 0.0, 16.082284]], "positions": [[0.0, 0.414175, 9.082284], [1.640265, 1.877012, 9.082284], [1.640265, 2.705361, 7.0], [0.0, 4.168199, 7.0]]}}, "alignment": "type II, with electrons in phosphorene and holes in MoSeTe, 1.23 eV apart", "barriers_from_first_into_second_eV": {"electron": -0.365, "hole": 0.327}, "stack": {"principal_strains": [[0.0153, -0.0207], [0.0221, -0.0146]], "spacing_A": 3.692, "rigid_binding_meV_per_A2": 19.17, "rise_of_second_sheet_by_the_dipole_eV": 0.127, "before_relaxing": {"symbols": ["Se", "Mo", "Te", "Se", "Mo", "Te", "Se", "Mo", "Te", "Se", "Mo", "Te", "Se", "Mo", "Te", "Se", "Mo", "Te", "Se", "Mo", "Te", "Se", "Mo", "Te", "Se", "Mo", "Te", "Se", "Mo", "Te", "Se", "Mo", "Te", "Se", "Mo", "Te", "P", "P", "P", "P", "P", "P", "P", "P", "P", "P", "P", "P", "P", "P", "P", "P", "P", "P", "P", "P", "P", "P", "P", "P", "P", "P", "P", "P", "P", "P", "P", "P"], "cell": [[6.705739, 0.0, 0.0], [-2e-06, 18.061749, 0.0], [0.0, 0.0, 23.04176]], "positions": [[3.352869, 2.006861, 7.0], [5.029304, 3.010291, 8.606471], [3.352869, 2.006861, 10.458476], [1.676433, 17.058318, 7.0], [3.352869, 0.0, 8.606471], [1.676433, 17.058318, 10.458476], [3.352868, 8.027444, 7.0], [5.029303, 9.030874, 8.606471], [3.352868, 8.027444, 10.458476], [1.676434, 5.017152, 7.0], [3.352869, 6.020583, 8.606471], [1.676434, 5.017152, 10.458476], [-1e-06, 2.006861, 7.0], [1.676434, 3.010291, 8.606471], [-1e-06, 2.006861, 10.458476], [5.029302, 17.058318, 7.0], [0.0, 0.0, 8.606471], [5.029302, 17.058318, 10.458476], [3.352868, 14.048027, 7.0], [5.029303, 15.051457, 8.606471], [3.352868, 14.048027, 10.458476], [1.676433, 11.037735, 7.0], [3.352868, 12.041166, 8.606471], [1.676433, 11.037735, 10.458476], [-1e-06, 8.027444, 7.0], [1.676434, 9.030874, 8.606471], [-1e-06, 8.027444, 10.458476], [5.029303, 5.017152, 7.0], [-1e-06, 6.020583, 8.606471], [5.029303, 5.017152, 10.458476], [-2e-06, 14.048027, 7.0], [1.676433, 15.051457, 8.606471], [-2e-06, 14.048027, 10.458476], [5.029302, 11.037735, 7.0], [-1e-06, 12.041166, 8.606471], [5.029302, 11.037735, 10.458476], [0.31, 0.578125, 13.959476], [1.986435, 2.019594, 13.959476], [1.986435, 2.835843, 16.04176], [0.31, 4.277312, 16.04176], [0.31, 5.093562, 13.959476], [1.986435, 6.535031, 13.959476], [1.986435, 7.35128, 16.04176], [0.309999, 8.79275, 16.04176], [0.309999, 9.608999, 13.959476], [1.986434, 11.050468, 13.959476], [1.986434, 11.866717, 16.04176], [0.309999, 13.308187, 16.04176], [0.309999, 14.124437, 13.959476], [1.986434, 15.565905, 13.959476], [1.986434, 16.382154, 16.04176], [0.309998, 17.823624, 16.04176], [3.662869, 0.578125, 13.959476], [5.339304, 2.019594, 13.959476], [5.339304, 2.835843, 16.04176], [3.662869, 4.277312, 16.04176], [3.662869, 5.093562, 13.959476], [5.339304, 6.535031, 13.959476], [5.339304, 7.35128, 16.04176], [3.662869, 8.79275, 16.04176], [3.662869, 9.608999, 13.959476], [5.339304, 11.050468, 13.959476], [5.339303, 11.866717, 16.04176], [3.662868, 13.308187, 16.04176], [3.662868, 14.124437, 13.959476], [5.339303, 15.565905, 13.959476], [5.339303, 16.382154, 16.04176], [3.662868, 17.823624, 16.04176]]}, "relaxed": {"symbols": ["Se", "Mo", "Te", "Se", "Mo", "Te", "Se", "Mo", "Te", "Se", "Mo", "Te", "Se", "Mo", "Te", "Se", "Mo", "Te", "Se", "Mo", "Te", "Se", "Mo", "Te", "Se", "Mo", "Te", "Se", "Mo", "Te", "Se", "Mo", "Te", "Se", "Mo", "Te", "P", "P", "P", "P", "P", "P", "P", "P", "P", "P", "P", "P", "P", "P", "P", "P", "P", "P", "P", "P", "P", "P", "P", "P", "P", "P", "P", "P", "P", "P", "P", "P"], "cell": [[6.705739, 0.0, 0.0], [-2e-06, 18.061749, 0.0], [0.0, 0.0, 23.275063]], "positions": [[3.354962, 2.003511, 7.002807], [5.032497, 3.019135, 8.612965], [3.357209, 2.001325, 10.468779], [1.676831, 17.057981, 7.000884], [3.353768, 0.010488, 8.612196], [1.676591, 17.060395, 10.475293], [3.352867, 8.020272, 7.001745], [5.028722, 9.034107, 8.61136], [3.35293, 8.019376, 10.474624], [1.678342, 5.012612, 7.003903], [3.355153, 6.029061, 8.613698], [1.680747, 5.010694, 10.470193], [6.707773, 2.003482, 7.002834], [1.679626, 3.019136, 8.612966], [6.710077, 2.001328, 10.468779], [5.029689, 17.057978, 7.000885], [0.000889, 0.010488, 8.612193], [5.029455, 17.060391, 10.475292], [3.351059, 14.046916, 7.000005], [5.027193, 15.067945, 8.608186], [3.348786, 14.048775, 10.459555], [1.674882, 11.031043, 7.000059], [3.350065, 12.050763, 8.607147], [1.672604, 11.028576, 10.458091], [6.705729, 8.020272, 7.001747], [1.675853, 9.034107, 8.611359], [6.705794, 8.019376, 10.474617], [5.031217, 5.012606, 7.003906], [6.708024, 6.029059, 8.6137], [5.033619, 5.010691, 10.470197], [6.703922, 14.046921, 7.0], [1.674331, 15.067941, 8.608184], [6.701647, 14.048782, 10.459558], [5.027743, 11.03104, 7.000063], [-0.002815, 12.050763, 8.607141], [5.025466, 11.028575, 10.458086], [0.305596, 0.56879, 14.145517], [1.981519, 2.030249, 14.150536], [1.983867, 2.829093, 16.244887], [0.306991, 4.282732, 16.245307], [0.305334, 5.083159, 14.153659], [1.982757, 6.543017, 14.152853], [1.986068, 7.346976, 16.243856], [0.309914, 8.797684, 16.244184], [0.313976, 9.613454, 14.158382], [1.992225, 11.073408, 14.178177], [1.989116, 11.859215, 16.272601], [0.312342, 13.312366, 16.275063], [0.314985, 14.100259, 14.181198], [1.989614, 15.558967, 14.159959], [1.98581, 16.377895, 16.244314], [0.308523, 17.829212, 16.238987], [3.658466, 0.56879, 14.145516], [5.33439, 2.030248, 14.150536], [5.33674, 2.829092, 16.244887], [3.659861, 4.282734, 16.245308], [3.658204, 5.083159, 14.153659], [5.335629, 6.543017, 14.152852], [5.338938, 7.346976, 16.243857], [3.662783, 8.797684, 16.244183], [3.666848, 9.613455, 14.158382], [5.345094, 11.073408, 14.178178], [5.341987, 11.859217, 16.272599], [3.665213, 13.312366, 16.275063], [3.667854, 14.10026, 14.181197], [5.342484, 15.558967, 14.15996], [5.338681, 16.377894, 16.244314], [3.661394, 17.829211, 16.238987]]}}, "notes_on_the_results": {"warnings": ["One barrier is too near zero for this method to settle the type of alignment."]}, "run_times": ["r²SCAN+rVV10 relaxation of a free sheet in VASP, on 9×9 k-points (3 atoms): 276 s on 16 vCPUs (Intel Xeon).", "r²SCAN and HSE06 bands of a free sheet in VASP, on 18×18 k-points (3 atoms): 312 s on 16 vCPUs (Intel Xeon).", "r²SCAN bands of a free sheet with spin–orbit coupling in VASP, on 36×36 k-points (3 atoms): 416 s on 16 vCPUs (Intel Xeon).", "r²SCAN+rVV10 relaxation of a free sheet in VASP, on 10×7 k-points (4 atoms): 327 s on 16 vCPUs (Intel Xeon).", "r²SCAN and HSE06 bands of a free sheet in VASP, on 14×10 k-points (4 atoms): 232 s on 16 vCPUs (AMD EPYC).", "r²SCAN bands of a free sheet with spin–orbit coupling in VASP, on 42×30 k-points (4 atoms): 852 s on 16 vCPUs (AMD EPYC).", "r²SCAN+rVV10 search for the stack's spacing in VASP, on 3×2 k-points (68 atoms): 725 s on 60 vCPUs (Intel Xeon).", "r²SCAN+rVV10 relaxation of the stack in VASP, on 3×2 k-points (68 atoms): 1,011 s on 60 vCPUs (Intel Xeon).", "r²SCAN+rVV10 energy and dipole of the stack in VASP, on 3×2 k-points (68 atoms): 4,272 s on 60 vCPUs (AMD EPYC).", "r²SCAN+rVV10 energy and dipole of the stack's lower sheet in VASP, on 3×2 k-points (36 atoms): 280 s on 60 vCPUs (Intel Xeon).", "r²SCAN+rVV10 energy and dipole of the stack's upper sheet in VASP, on 3×2 k-points (32 atoms): 135 s on 60 vCPUs (Intel Xeon)."]}